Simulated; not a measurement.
{"formula": "WSi2", "space_group": "I4/mmm", "property": "relaxed structure and ground state", "method": {"name": "vdW-DF-cx", "program": "VASP 6.6.1", "in_general": "The crystal is relaxed with density functional theory in VASP, a plane-wave PAW code, using vdW-DF-cx, a nonlocal van der Waals functional, with spin. DFT starts from a learned potential's guess (PET-MAD or PET-OMat) where that lies near the starting structure, and from the starting structure too where the guess goes far. A few collinear magnetic orders are tried wherever a moment survives, and the relaxation keeps the starting symmetry unless such an order lowers it. All this is at 0 K, for perfectly ordered crystals, without zero-point energy, spin–orbit coupling or a Hubbard U. VASP gives the energies, forces and stresses, and our own optimiser moves the atoms and the cell, with the stress corrected for the finite cutoff."}, "structure": {"cell": {"a": 3.213, "c": 7.837}, "sites": [["W", "2a", 0, 0, 0], ["Si", "4e", 0, 0, 0.3347]], "relaxed_in": "vdW-DF-cx", "starting_structure": "a measured one from the Crystallography Open Database", "before_relaxation": {"space_group": "I4/mmm", "cell": {"a": 3.214, "c": 7.83}, "sites": [["W", "2a", 0, 0, 0], ["Si", "4e", 0, 0, 0.3347]]}}, "values": {"volume_Å3_per_atom": 13.49, "density_g_per_cm3": 9.85, "formation_energy_eV_per_atom": -0.384, "band_gap_eV": 0.0, "magnetic_order": "none"}, "measured": ["Measured at an unlisted temperature: a = 3.214 Å and c = 7.830 Å (Materials Research Society Symposia Proceedings 646 N4.3.1, 2001; COD 1532195). The relaxed volume is the same. In the measured cell, the relaxed fractional coordinates put every atom within 0.01 Å of its measured place."], "notes_on_the_results": {"notes": ["Relaxed WSi₂: space group I4/mmm, 3 atoms in the primitive cell, 13.49 Å³ per atom, 9.85 g/cm³", "Neighbours: W has 10 Si at 2.62 Å and 4 W at 3.21 Å. Si has 5 Si (1 at 2.59 and 4 at 2.63 Å) and 5 W at 2.62 Å.", "Formation energy: −0.384 eV per atom, from bcc W (space group Im-3m) and Si (space group Fd-3m).", "Magnetism: no moments. No lower state came from starting with parallel spins.", "Band gap (vdW-DF-cx): none, so it is a metal. Its electrons could fill whole bands, but these overlap the next by at least 1.24 eV. The density of states at the Fermi level, averaged over about 0.1 eV, is 0.07 per eV per atom."]}, "run_times": {"this_calculation": ["VASP, vdW-DF-cx single point, 3 runs (3 atoms, light settings): from 12 s (576 k-points) to 23 s (576 k-points, spin-polarised) on 16 vCPUs, summing to 55 s.", "The learned potential PET-OMat, finite-difference Hessian to precondition DFT's relaxation, 2 runs (3 atoms): 12 s each on 4 vCPUs (AMD EPYC).", "VASP, vdW-DF-cx relaxation, 2 runs (3 atoms, 3 steps): 37 s (512 k-points) and 82 s (3,087 k-points) on 16 vCPUs.", "VASP, vdW-DF-cx single point with band energies (3 atoms, 1,125 k-points, bands at 284 k-points): 24 s on 16 vCPUs (AMD EPYC).", "Together these used 54 vCPU-minutes."]}}